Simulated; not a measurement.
{"material": "amorphous SiO₂/largely crystalline HfO₂ with an oxide layer of 50% Ba and 50% Mg, at 10.9×10¹⁴ cations/cm²", "family": "thinner and thicker dipole layers between amorphous silica and largely crystalline hafnia", "design": {"dopant": "Ba", "codopant": "Mg", "share": 50, "cations": 12}, "added_cations_1e14_per_cm2": {"Ba": 5.44, "Mg": 5.44}, "method": "Learned potentials made this structure. NEP89 quenched the two films, and PET-MAD relaxed them, and then, with every mass set to 25 u, melted the middle of the stack at 5000 K, held it at 3200 K for 4.5 ps, cooled it to 1400 K in 9 ps and then to 100 K, and relaxed it. r²SCAN at 500 eV (PAW, Γ point, dipole correction) then relaxed it for up to 12 steps, towards 0.12 eV/Å. Atoms tagged 0 stayed where the potentials put them, and those tagged 2 moved as one body. The undoped stacks' and crystalline oxides' values were calculated beforehand in the DFT code, with the same PAW files. A threshold shift is the vacuum step of a blank, which is the same stack with a layer of HfO₂, less this stack's. The blank's layer has as many cations as this one. What HSE06 adds to the blank is taken from a blank with eight. No cell was tested for whether bonds still join the silica to the hafnia.", "check_against_measurements": "At this dose the method failed its check. With La, Al and Y, mean shifts from the blank were 0.37 V off, where predicting no shift gives 0.29, though the three came out in the measured order. From the stack with no layer, which wasn't the check's zero, they were 0.20 V off. The measured values were interpolated or scaled from other doses, and the other elements and quantities are unchecked at this one. No measured shift was compared for Ba. Measured with Mg alone, in other stacks: −0.2 V (Ritzenthaler et al., ICICDT 2015) and −0.5 V (Sato et al., VLSI Symposium 2008), both at unknown doses.", "limits": "There is no silicon channel, gate metal or fixed charge, and the layer was put at the interface by hand. The potentials have no explicit long-range electrostatics. PET-MAD's energies favour large dipoles more than r²SCAN's do, so it probably exaggerates differences between layers. The slab's free faces can set its gap. The melt's height is fixed by an assumed volume for each oxide, which the added thickness mostly repeats.", "note": "This is one small glass. Its step scatters from glass to glass by 0.6 to 1.2 V, depending on the layer, so only the mean of many is a prediction. A state's shares are as the DFT code divides it among the atoms, and another division would give other shares.", "zero_of_the_shifts": "The blank only adds HfO₂ to HfO₂, which should shift nothing, yet its vacuum step lies 0.41 ± 0.05 V from that of the stack with no layer, for an unknown cause. So the zero of these shifts is unsure by about that much, and those from the blank were mostly more negative than the measured ones.", "threshold_shift_of_all_cells_V": {"mean": -1.386, "standard_error": 0.094, "cells": 127, "mean_from_the_stack_with_no_layer": -0.976}, "r2SCAN": {"vacuum_step_hafnia_less_silica_eV": 0.186, "slab_gap_eV": 3.39, "highest_filled_state_shares": {"O": 0.95, "Si": 0.0, "Hf": 0.04, "Mg": 0.0, "Ba": 0.0}, "lowest_empty_state_shares": {"O": 0.55, "Si": 0.08, "Hf": 0.02, "Mg": 0.2, "Ba": 0.14}, "threshold_shift_V": -2.272, "largest_force_left_eV_per_angstrom": 0.086, "dopants": {"Ba": {"effective_coordination_number": 5.82, "oxygen_bond_angstrom": 2.686, "share_of_its_oxygens_on_Si": 0.46, "share_of_its_oxygens_on_Hf": 0.54}, "Mg": {"effective_coordination_number": 4.0, "oxygen_bond_angstrom": 1.974, "share_of_its_oxygens_on_Si": 0.25, "share_of_its_oxygens_on_Hf": 0.7}}, "Si_O_Si_bridges": 43, "oxygens_on_one_Si": 10, "O_O_bonds": 0}, "structure_from_the_learned_potentials": {"cell_angstrom": [10.5, 10.5, 30.0], "elements": "O O Si O Si O O O O O Si Si O O O O O O O Si O O Si O O O O O Si O O O O Si O Si O Si O O Si O O O Si O O O Si O Si Si Si Si Si O O O O O O O O O Si Si Si Si O Si O Si O O O Hf O O O O O O O Hf Hf O O O O O Hf Hf O O O O O O Hf Hf O O Hf O Hf O O Hf Hf O Hf Hf O O Hf O Hf O O Hf O O O O O O Hf O Hf O O Hf O O O Hf O Hf Hf O O Hf Hf O O Mg O O O O Mg O Ba O O Mg O O Ba Ba Ba Mg Ba O Mg Mg Ba O", "tags": "111011001000011111000100110010101011101010011011010000000011000001111111212212121112222111212211112111111221122112221222212122221122111211222112111111111111111111111111", "positions_angstrom": [[3.634, 1.931, 12.712], [10.123, 3.914, 9.203], [1.418, 0.742, 9.355], [2.556, 7.418, 8.745], [9.661, 3.944, 15.374], [7.17, 1.979, 12.92], [2.048, 0.667, 7.918], [3.734, 3.728, 5.984], [1.398, 9.668, 9.853], [0.396, 8.59, 7.7], [4.088, 7.032, 8.394], [5.14, 9.681, 6.865], [4.251, 5.845, 7.307], [1.25, 0.824, 12.571], [4.623, 7.92, 12.017], [7.95, 4.405, 12.542], [0.251, 7.505, 10.192], [0.706, 5.757, 12.052], [7.866, 5.01, 7.595], [4.957, 4.532, 6.669], [5.914, 10.472, 8.067], [8.128, 10.346, 9.657], [1.022, 4.642, 8.558], [4.654, 8.32, 7.605], [5.868, 10.255, 12.285], [6.183, 8.713, 10.098], [7.579, 8.41, 7.896], [7.849, 2.363, 8.335], [8.482, 2.901, 12.658], [9.134, 9.117, 5.823], [1.667, 3.474, 11.998], [1.551, 3.405, 7.646], [7.188, 4.317, 9.972], [1.189, 8.236, 9.048], [8.102, 10.284, 13.922], [10.064, 6.86, 11.526], [7.201, 8.041, 12.582], [7.139, 3.821, 8.415], [3.338, 5.59, 11.914], [9.204, 5.132, 5.452], [1.951, 4.907, 11.402], [6.347, 9.361, 5.79], [3.873, 10.435, 6.192], [1.952, 5.048, 9.79], [6.09, 8.744, 11.706], [7.524, 7.031, 5.709], [5.97, 5.684, 11.814], [10.382, 1.301, 9.278], [2.306, 0.413, 6.334], [2.336, 1.626, 10.323], [7.704, 5.474, 6.047], [7.001, 9.549, 8.89], [0.225, 5.644, 5.84], [2.143, 3.384, 6.104], [7.676, 8.526, 6.27], [5.615, 3.677, 7.886], [6.231, 4.824, 5.64], [2.024, 1.841, 5.601], [4.698, 6.458, 9.753], [9.054, 2.453, 11.158], [0.423, 7.21, 5.384], [0.58, 5.734, 7.434], [1.295, 9.807, 5.669], [1.266, 4.502, 5.275], [0.193, 8.676, 6.109], [4.62, 6.425, 11.35], [7.437, 5.244, 11.267], [9.284, 2.493, 9.453], [8.652, 6.285, 10.994], [6.714, 0.492, 13.5], [5.68, 0.72, 14.696], [2.234, 1.924, 11.95], [9.146, 6.84, 22.89], [5.702, 9.535, 18.152], [7.397, 9.592, 24.664], [5.649, 8.304, 24.284], [8.664, 1.836, 18.853], [2.151, 4.32, 22.7], [3.832, 4.834, 17.983], [3.901, 1.91, 24.722], [7.244, 8.851, 20.189], [8.682, 6.616, 18.318], [2.655, 9.887, 16.111], [9.153, 3.061, 24.288], [0.398, 0.476, 23.189], [5.655, 4.312, 22.703], [0.402, 1.91, 24.717], [6.187, 4.035, 19.161], [3.2, 2.925, 16.392], [6.064, 6.634, 18.087], [9.147, 8.304, 24.282], [9.139, 6.162, 20.259], [3.894, 9.594, 24.658], [7.398, 7.152, 24.71], [3.859, 0.27, 21.026], [3.563, 1.021, 18.257], [3.572, 5.69, 20.83], [4.59, 8.209, 20.33], [7.398, 5.721, 23.184], [7.463, 8.237, 18.015], [3.247, 2.9, 19.956], [1.14, 4.772, 18.492], [7.457, 2.718, 20.091], [0.365, 0.321, 21.006], [1.979, 4.395, 20.526], [3.896, 7.154, 24.71], [3.898, 4.349, 24.656], [2.022, 1.127, 19.83], [4.342, 6.505, 19.102], [0.394, 9.595, 24.654], [3.897, 5.723, 23.184], [6.933, 4.762, 17.292], [7.442, 0.72, 21.058], [7.403, 1.908, 24.725], [3.899, 0.476, 23.196], [0.4, 4.351, 24.651], [4.545, 2.824, 18.288], [5.652, 9.562, 22.705], [2.149, 6.842, 22.886], [5.653, 3.058, 24.29], [2.151, 1.59, 22.902], [7.366, 6.13, 21.114], [5.648, 6.836, 22.894], [0.44, 5.62, 21.078], [2.146, 9.566, 22.7], [9.151, 4.315, 22.7], [2.152, 3.062, 24.286], [5.652, 1.587, 22.908], [2.205, 4.612, 16.734], [8.626, 3.711, 16.643], [9.149, 1.59, 22.904], [7.4, 0.473, 23.197], [2.102, 9.605, 19.299], [9.963, 8.047, 20.304], [0.707, 2.817, 20.24], [2.148, 8.306, 24.279], [5.952, 1.575, 19.237], [5.673, 10.274, 20.097], [0.398, 5.725, 23.178], [7.403, 4.348, 24.658], [9.143, 9.565, 22.703], [9.19, 9.837, 20.397], [10.25, 3.091, 18.462], [0.399, 7.155, 24.706], [2.21, 5.911, 15.24], [2.84, 8.941, 20.955], [7.515, 8.356, 16.04], [9.362, 2.922, 14.052], [10.007, 7.707, 12.923], [9.723, 5.464, 14.924], [2.288, 1.203, 16.722], [8.867, 4.194, 19.615], [9.592, 10.184, 11.616], [0.514, 3.45, 16.189], [5.968, 3.023, 16.814], [3.58, 9.556, 17.872], [3.285, 7.516, 17.841], [8.938, 9.631, 18.347], [7.49, 0.864, 16.677], [4.89, 7.41, 15.674], [0.655, 8.222, 17.772], [0.679, 6.247, 14.051], [3.32, 10.124, 13.678], [6.183, 5.391, 15.633], [8.214, 8.306, 14.183], [6.209, 7.674, 21.254], [5.045, 3.373, 14.336], [0.918, 1.462, 18.097]]}, "structure_after_r2SCAN": {"cell_angstrom": [10.5, 10.5, 30.0], "elements": "O O Si O Si O O O O O Si Si O O O O O O O Si O O Si O O O O O Si O O O O Si O Si O Si O O Si O O O Si O O O Si O Si Si Si Si Si O O O O O O O O O Si Si Si Si O Si O Si O O O Hf O O O O O O O Hf Hf O O O O O Hf Hf O O O O O O Hf Hf O O Hf O Hf O O Hf Hf O Hf Hf O O Hf O Hf O O Hf O O O O O O Hf O Hf O O Hf O O O Hf O Hf Hf O O Hf Hf O O Mg O O O O Mg O Ba O O Mg O O Ba Ba Ba Mg Ba O Mg Mg Ba O", "tags": "111011001000011111000100110010101011101010011011010000000011000001111111212212121112222111212211112111111221122112221222212122221122111211222112111111111111111111111111", "positions_angstrom": [[3.653, 1.854, 12.548], [10.128, 3.89, 9.175], [1.373, 0.739, 9.327], [2.556, 7.418, 8.745], [9.692, 3.725, 15.145], [7.102, 1.91, 12.729], [2.048, 0.667, 7.918], [3.734, 3.728, 5.984], [1.402, 9.668, 9.845], [0.396, 8.59, 7.7], [4.088, 7.032, 8.394], [5.14, 9.681, 6.865], [4.251, 5.845, 7.307], [1.231, 0.812, 12.517], [4.613, 7.866, 11.943], [7.954, 4.339, 12.482], [0.229, 7.493, 10.149], [0.672, 5.728, 11.96], [7.866, 5.01, 7.595], [4.957, 4.532, 6.669], [5.914, 10.472, 8.067], [8.09, 10.334, 9.7], [1.022, 4.642, 8.558], [4.654, 8.32, 7.605], [5.847, 10.193, 12.093], [6.109, 8.652, 9.968], [7.579, 8.41, 7.896], [7.849, 2.363, 8.335], [8.43, 2.814, 12.519], [9.134, 9.117, 5.823], [1.658, 3.461, 12.024], [1.551, 3.405, 7.646], [7.147, 4.304, 9.958], [1.189, 8.236, 9.048], [8.053, 10.21, 13.727], [10.032, 6.822, 11.461], [7.201, 7.953, 12.367], [7.139, 3.821, 8.415], [3.313, 5.57, 11.9], [9.204, 5.132, 5.452], [1.938, 4.872, 11.386], [6.347, 9.361, 5.79], [3.873, 10.435, 6.192], [1.969, 5.022, 9.775], [6.066, 8.684, 11.566], [7.524, 7.031, 5.709], [5.937, 5.606, 11.814], [10.334, 1.245, 9.162], [2.306, 0.413, 6.334], [2.231, 1.692, 10.266], [7.704, 5.474, 6.047], [7.001, 9.549, 8.89], [0.225, 5.644, 5.84], [2.143, 3.384, 6.104], [7.676, 8.526, 6.27], [5.615, 3.677, 7.886], [6.231, 4.824, 5.64], [2.024, 1.841, 5.601], [4.689, 6.394, 9.73], [9.033, 2.397, 11.043], [0.423, 7.21, 5.384], [0.58, 5.734, 7.434], [1.295, 9.807, 5.669], [1.266, 4.502, 5.275], [0.193, 8.676, 6.109], [4.606, 6.357, 11.323], [7.415, 5.213, 11.254], [9.279, 2.464, 9.386], [8.639, 6.227, 10.917], [6.666, 0.424, 13.317], [5.614, 0.602, 14.493], [2.213, 1.911, 11.904], [9.053, 6.558, 22.463], [5.614, 9.287, 17.764], [7.303, 9.311, 24.237], [5.556, 8.022, 23.857], [8.668, 1.545, 18.61], [2.057, 4.038, 22.274], [3.806, 4.597, 17.627], [3.807, 1.628, 24.296], [7.154, 8.615, 19.783], [8.534, 6.294, 17.897], [2.537, 9.663, 15.756], [9.059, 2.779, 23.862], [0.305, 0.194, 22.763], [5.561, 4.03, 22.277], [0.309, 1.628, 24.29], [6.139, 3.803, 18.865], [3.205, 2.695, 16.054], [5.975, 6.417, 17.776], [9.054, 8.023, 23.856], [9.062, 5.919, 19.877], [3.8, 9.312, 24.231], [7.304, 6.87, 24.284], [3.762, 0.018, 20.609], [3.536, 0.766, 17.883], [3.488, 5.45, 20.45], [4.5, 7.975, 19.939], [7.305, 5.439, 22.757], [7.373, 8.004, 17.682], [3.19, 2.655, 19.557], [1.089, 4.533, 18.133], [7.4, 2.481, 19.773], [0.289, 0.055, 20.589], [1.915, 4.141, 20.135], [3.802, 6.872, 24.283], [3.805, 4.068, 24.229], [1.969, 0.876, 19.46], [4.247, 6.281, 18.74], [0.3, 9.313, 24.228], [3.803, 5.441, 22.757], [7.001, 4.61, 17.084], [7.35, 0.445, 20.662], [7.309, 1.626, 24.298], [3.806, 0.194, 22.769], [0.307, 4.069, 24.225], [4.519, 2.586, 17.92], [5.559, 9.281, 22.279], [2.056, 6.561, 22.459], [5.559, 2.776, 23.864], [2.058, 1.308, 22.475], [7.277, 5.894, 20.688], [5.555, 6.554, 22.467], [0.358, 5.369, 20.658], [2.052, 9.284, 22.273], [9.057, 4.033, 22.274], [2.058, 2.78, 23.859], [5.558, 1.305, 22.482], [2.192, 4.379, 16.412], [8.679, 3.469, 16.413], [9.056, 1.309, 22.478], [7.306, 0.191, 22.77], [2.018, 9.351, 18.897], [9.846, 7.806, 19.839], [0.653, 2.561, 19.897], [2.054, 8.024, 23.853], [5.936, 1.336, 18.846], [5.575, 10.04, 19.695], [0.304, 5.443, 22.752], [7.31, 4.067, 24.232], [9.049, 9.284, 22.277], [9.1, 9.627, 19.982], [10.206, 2.827, 18.121], [0.305, 6.873, 24.279], [2.248, 5.733, 14.97], [2.737, 8.667, 20.544], [7.389, 8.186, 15.722], [9.357, 2.715, 13.846], [9.971, 7.662, 12.856], [9.758, 5.255, 14.735], [2.226, 0.997, 16.369], [8.783, 3.955, 19.213], [9.632, 10.163, 11.605], [0.557, 3.175, 15.858], [6.002, 2.861, 16.519], [3.498, 9.308, 17.49], [3.192, 7.265, 17.462], [8.868, 9.38, 17.938], [7.444, 0.668, 16.441], [4.866, 7.154, 15.354], [0.587, 7.971, 17.399], [0.668, 6.167, 13.947], [3.328, 9.995, 13.454], [6.326, 5.236, 15.383], [8.178, 8.221, 13.973], [6.123, 7.445, 20.865], [5.072, 3.285, 14.163], [0.863, 1.21, 17.734]]}, "run_times": ["melt and quench of 2 cells with the learned potential PET-MAD, 64 runs (168 atoms): 2,081 to 5,093 s each on 4 vCPUs (AMD EPYC, Intel Xeon).", "r²SCAN relaxation, 127 runs (168 atoms): 87 to 958 s each on 16 vCPUs (AMD EPYC, Intel Xeon).", "HSE06 single point, 4 runs (168 atoms): 447 to 773 s each on 16 vCPUs (AMD EPYC, Intel Xeon)."]}